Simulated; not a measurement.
{"material": "MoS₂ on MgAl₂S₄", "family": "stacked monolayers of unlike semiconductors", "design": {"first": "MgAl2S4", "second": "MoS2"}, "what": "The band offsets of one monolayer on another. The barrier for an electron is the second sheet's conduction edge less the first's, and for a hole the first's valence edge less the second's. Where a sheet's two faces are of different elements, the one named last faces the other sheet. A polar sheet's free structure may be given either way up. No sheet's stability was tested. Structures are Cartesian, in Å.", "method": "Each free sheet is relaxed in r²SCAN+rVV10 within its structure type, after a rough relaxation in PBEsol. Its band edges against the vacuum are HSE06's, with r²SCAN's shift by spin–orbit coupling. A slightly strained common cell, relaxed in r²SCAN+rVV10, adds the dipole that joining makes. It stands for a twisted or incommensurate stack, on which the spacing and binding depend. The sheets' mixing of states and screening of each other are left out, as are excitons, and an alloy is one ordered cell. All is in VASP, without spin polarisation.", "check_against_measurements": {"summary": "No barrier for electrons was scored against a measurement in this family. Five between dichalcogenides of Mo, W or Pt were missed by 0.07 eV on average (Baranowski 2017, Li 2021, Catanzaro 2023, Zhao 2024, Zhang 2025). The one that was found for another sheet, from MoS₂ into BN, is converted from two measurements for holes that disagree (Xing 2020, Huberich 2026), and the calculation is 1.3 eV under their mean. The barrier for holes failed its check, mostly through doubtful measurements that it missed by up to 2.8 eV, as from WSe₂ into SnS₂ (Zribi 2019). It was 0.4 to 0.5 eV too small into BN from three dichalcogenides (Ulstrup 2019, Sushko 2020, Magorrian 2022), and 0.4 too large from MoSe₂ into PbI₂ (Xiao 2020). From WS₂ into GaS it is 0.97 eV, against 0.58 for stoichiometric GaS and 0.92 for a sulphur-poor film (Lu 2021). The least change below is a guess from those misses. No binding energy was checked.", "properties": {"barrier for electrons": {"bar": "unchecked", "least_change_taken_as_resolved": "0.6 eV"}}, "failed": {"barrier for holes": "an error in a change of 1.12 eV, against a bar of 0.35 and 1.07 for predicting no change, mostly through three doubtful measurements among nine"}}, "caution": "Some of these results are doubtful; see the notes after them.", "first": {"name": "MgAl2S4", "formula": "MgAl2S4", "structure_type": "octahedra between two planes of tetrahedra", "edges_against_the_facing_vacuum_eV": {"r2SCAN": {"valence": -5.553, "conduction": -3.004}, "HSE06": {"valence": -5.929, "conduction": -2.881}, "HSE06_with_spin_orbit_shift": {"valence": -5.899, "conduction": -2.881}}, "edges_in_this_cell's_zone": ["Γ", "M"], "gap_eV": 3.018, "least_direct_gap_eV": 3.237, "vacuum_rise_from_far_to_facing_side_eV": -0.0, "before_relaxing": {"symbols": ["Mg", "S", "Al", "S", "Al", "S", "S"], "cell": [[3.715232, 0.0, 0.0], [-1.857616, 3.217485, 0.0], [0.0, 0.0, 23.038373]], "positions": [[0.0, 0.0, 11.519186], [-0.0, 2.14499, 10.138035], [-0.0, 2.14499, 7.967679], [1.857616, 1.072495, 12.900337], [1.857616, 1.072495, 15.070693], [0.0, 0.0, 7.0], [0.0, 0.0, 16.038372]]}, "relaxed": {"symbols": ["Mg", "S", "Al", "S", "Al", "S", "S"], "cell": [[3.6778, 0.0, 0.0], [-1.8389, 3.185068, 0.0], [0.0, 0.0, 22.991426]], "positions": [[0.0, 0.0, 11.495713], [-0.0, 2.123379, 10.111002], [-0.0, 2.123379, 7.956874], [1.8389, 1.061689, 12.880424], [1.8389, 1.061689, 15.034552], [0.0, 0.0, 7.0], [0.0, 0.0, 15.991426]]}}, "second": {"name": "MoS2", "formula": "MoS2", "structure_type": "trigonal prisms, like MoS₂", "edges_against_the_facing_vacuum_eV": {"r2SCAN": {"valence": -6.111, "conduction": -4.344}, "HSE06": {"valence": -6.361, "conduction": -4.207}, "HSE06_with_spin_orbit_shift": {"valence": -6.286, "conduction": -4.212}}, "edges_in_this_cell's_zone": ["K", "K"], "gap_eV": 2.074, "least_direct_gap_eV": 2.074, "vacuum_rise_from_far_to_facing_side_eV": 0.0, "before_relaxing": {"symbols": ["S", "Mo", "S"], "cell": [[3.1571, 0.0, 0.0], [-1.57855, 2.734129, 0.0], [0.0, 0.0, 17.153204]], "positions": [[-0.0, 1.822753, 7.0], [0.0, 0.0, 8.576602], [-0.0, 1.822753, 10.153204]]}, "relaxed": {"symbols": ["S", "Mo", "S"], "cell": [[3.174149, 0.0, 0.0], [-1.587075, 2.748894, 0.0], [0.0, 0.0, 17.111484]], "positions": [[-0.0, 1.832596, 7.0], [-0.0, 0.0, 8.555742], [-0.0, 1.832596, 10.111484]]}}, "alignment": "type II, with electrons in MoS₂ and holes in MgAl₂S₄, 1.80 eV apart", "barriers_from_first_into_second_eV": {"electron": -1.22, "hole": 0.276}, "stack": {"principal_strains": [[-0.0017, -0.0017], [0.0017, 0.0017]], "spacing_A": 3.454, "rigid_binding_meV_per_A2": 14.76, "rise_of_second_sheet_by_the_dipole_eV": 0.111, "before_relaxing": {"symbols": ["Mg", "S", "Al", "S", "Al", "S", "S", "Mg", "S", "Al", "S", "Al", "S", "S", "Mg", "S", "Al", "S", "Al", "S", "S", "S", "Mo", "S", "S", "Mo", "S", "S", "Mo", "S", "S", "Mo", "S"], "cell": [[6.359227, 0.0, 0.0], [-3.179613, 5.507252, 0.0], [0.0, 0.0, 29.50491]], "positions": [[-0.0, 3.671501, 11.495713], [2.119743, 3.671501, 10.111002], [2.119743, 3.671501, 7.956874], [1.059871, 1.835751, 12.880424], [1.059871, 1.835751, 15.034552], [-0.0, 3.671501, 7.0], [-0.0, 3.671501, 15.991426], [0.0, 0.0, 11.495713], [2.119743, 0.0, 10.111002], [2.119743, 0.0, 7.956874], [-2.119743, 3.671501, 12.880424], [-2.119743, 3.671501, 15.034552], [0.0, 0.0, 7.0], [0.0, 0.0, 15.991426], [3.179613, 1.835751, 11.495713], [-1.059871, 1.835751, 10.111002], [-1.059871, 1.835751, 7.956874], [4.239484, 0.0, 12.880424], [4.239484, 0.0, 15.034552], [3.179613, 1.835751, 7.0], [3.179613, 1.835751, 15.991426], [0.31, 2.00575, 22.50491], [-1.279807, 2.923626, 20.949168], [0.31, 2.00575, 19.393426], [3.489613, 2.00575, 22.50491], [1.899807, 2.923626, 20.949168], [3.489613, 2.00575, 19.393426], [-1.279807, 4.759376, 22.50491], [0.31, 0.17, 20.949168], [-1.279807, 4.759376, 19.393426], [1.899807, 4.759376, 22.50491], [3.489613, 0.17, 20.949168], [1.899807, 4.759376, 19.393426]]}, "relaxed": {"symbols": ["Mg", "S", "Al", "S", "Al", "S", "S", "Mg", "S", "Al", "S", "Al", "S", "S", "Mg", "S", "Al", "S", "Al", "S", "S", "S", "Mo", "S", "S", "Mo", "S", "S", "Mo", "S", "S", "Mo", "S"], "cell": [[6.359227, 0.0, 0.0], [-3.179613, 5.507252, 0.0], [0.0, 0.0, 29.552698]], "positions": [[0.000293, 3.671569, 11.493957], [2.119939, 3.671596, 10.110157], [2.119917, 3.671575, 7.95706], [1.05979, 1.835879, 12.879067], [1.059978, 1.835614, 15.032062], [0.000164, 3.671559, 7.000006], [0.000542, 3.671631, 15.992021], [0.00024, 0.000225, 11.493984], [2.119926, 7.7e-05, 10.11018], [2.119908, 5.1e-05, 7.957059], [4.239705, 3.671574, 12.879466], [4.23975, 3.671959, 15.032461], [0.000166, 6.1e-05, 7.000003], [0.001106, 0.000689, 15.992098], [3.179792, 1.835888, 11.493834], [-1.059716, 1.835838, 10.110148], [-1.05971, 1.835811, 7.957062], [4.239787, -8e-05, 12.879369], [4.239599, -0.000158, 15.032366], [3.179771, 1.835807, 7.0], [3.178237, 1.835009, 15.984978], [0.309306, 2.005427, 22.551543], [-1.279271, 2.923963, 20.998203], [0.310446, 2.00415, 19.441398], [3.488949, 2.005515, 22.552698], [1.899639, 2.923511, 20.99814], [3.491305, 2.00664, 19.450928], [-1.280544, 4.759105, 22.55157], [0.309583, 0.16977, 20.997287], [-1.281191, 4.760443, 19.441407], [1.898921, 4.758988, 22.551635], [3.489373, 0.169912, 20.998148], [1.898884, 4.758921, 19.442158]]}}, "notes_on_the_results": {"warnings": ["One barrier is too near zero for this method to settle the type of alignment."]}, "run_times": ["r²SCAN+rVV10 relaxation of a free sheet in VASP, on 9×9 k-points (7 atoms): 466 s on 16 vCPUs (AMD EPYC).", "r²SCAN and HSE06 bands of a free sheet in VASP, on 12×12 k-points (7 atoms): 626 s on 16 vCPUs (AMD EPYC).", "r²SCAN bands of a free sheet with spin–orbit coupling in VASP, on 24×24 k-points (7 atoms): 370 s on 16 vCPUs (AMD EPYC).", "r²SCAN+rVV10 relaxation of a free sheet in VASP, on 10×10 k-points (3 atoms): 214 s on 16 vCPUs (AMD EPYC).", "r²SCAN and HSE06 bands of a free sheet in VASP, on 18×18 k-points (3 atoms): 207 s on 16 vCPUs (AMD EPYC).", "r²SCAN bands of a free sheet with spin–orbit coupling in VASP, on 36×36 k-points (3 atoms): 238 s on 16 vCPUs (AMD EPYC).", "r²SCAN+rVV10 search for the stack's spacing in VASP, on 4×4 k-points (33 atoms): 1,137 s on 16 vCPUs (AMD EPYC).", "r²SCAN+rVV10 relaxation of the stack in VASP, on 4×4 k-points (33 atoms): 600 s on 16 vCPUs (AMD EPYC).", "r²SCAN+rVV10 energy and dipole of the stack in VASP, on 4×4 k-points (33 atoms): 496 s on 16 vCPUs (Intel Xeon).", "r²SCAN+rVV10 energy and dipole of the stack's lower sheet in VASP, on 4×4 k-points (21 atoms): 335 s on 16 vCPUs (AMD EPYC).", "r²SCAN+rVV10 energy and dipole of the stack's upper sheet in VASP, on 4×4 k-points (12 atoms): 192 s on 16 vCPUs (AMD EPYC)."]}